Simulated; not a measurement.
{"formula": "PtAg2Ga8", "space_group": "C2/m", "property": "Bader charges", "method": {"name": "r²SCAN, with Bader's analysis of the density", "program": "our DFT code", "known_error": "In our tests on over 100 crystals, our DFT code's and VASP's mean charges of an element differed by 0.01 e in the median, and by about 0.3 e at most, in perchlorates, where our DFT code's match a calculation with all the electrons."}, "notes": ["Sites are numbered by element in the order of the structure's list, and are given only where an element's atoms differ by 0.05 e or more.", "A Bader charge is not an oxidation state: in a salt it's usually smaller, and in an alloy it also counts how the atoms share the space.", "Our own script averages the atoms' charges, and gives any maximum of the density on a bond between two like atoms of a non-metal or metalloid to those atoms.", "Electrons between the atoms, as in an electride, count as an atom's unless the density has a maximum there.", "The values leave out spin–orbit coupling."], "structure": {"cell": {"a": 17.028, "b": 4.353, "c": 5.329, "beta": 95.12}, "sites": [["Pt", "2a", 0, 0, 0], ["Ag", "4i", 0.3227, 0, 0.4492], ["Ga", "4i", 0.1316, 0, 0.8033], ["Ga", "4i", 0.122, 0, 0.3081], ["Ga", "4i", 0.2926, 0, 0.9303], ["Ga", "4i", 0.5055, 0, 0.7359]], "relaxed_in": "r²SCAN", "starting_structure": "a calculated one from the Alexandria database"}, "values": {"mean_charges_e": {"Pt": -1.32, "Ag": -0.28, "Ga": 0.23}, "charges_of_unlike_sites_e": {"Ga1": 0.18, "Ga2": 0.3, "Ga3": 0.05, "Ga4": 0.41}, "mean_basin_volumes_Å3": {"Pt": 23.3, "Ag": 19.9, "Ga": 16.7}}, "ground_state": {"method": "r²SCAN", "program": "our DFT code", "energy_above_hull_meV_per_atom": 71, "magnetic_order": "none"}, "run_times": {"this_property": ["Our DFT code, r²SCAN single point with Bader charges (11 atoms, 480 k-points): 19 s on 16 vCPUs (AMD EPYC)."]}}